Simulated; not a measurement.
{"material": "amorphous Sn₅₃In₃₁Al₁₆ oxide", "family": "amorphous oxide semiconductors", "design": {"base": "Sn", "second": "In", "second_percent": 31, "third": "Al", "third_percent": 16, "fourth": null, "fourth_percent": 0}, "nominal_atomic_percent": {"Al": 5.79, "In": 11.21, "O": 63.83, "Sn": 19.17}, "method": "One cell of this glass, which learned potentials quenched from the melt and DFT then relaxed. One cell's values scatter about the glass's. Springs kept the hot anions from pairing. So fast a quench leaves more disorder than a real glass has, and the composition may really crystallise or unmix. VASP then calculated the cells in r²SCAN+rVV10 at one k-point, without spin. A cell counts as relaxed if no force is over 0.15 eV/Å. A learned potential proposes how the ions follow a strain or a field, and directions in which it slides are pinned. That can leave one cell's modulus a fifth too high. The moduli are Voigt's averages, an upper bound. Neighbours are counted within 1.32 times the cation's usual distance to its three nearest anions, and their means are over the cations. The mean bond length averages each kind of bond's median. The formation energy is from the elements' crystals and molecules, whose runs had their own cutoff and k-meshes, with no correction. The electrons' responses are plain r²SCAN's. ε∞ is from our DFT code, by perturbation theory on a 3×3×3 mesh, with the cells as VASP had relaxed them. The ions' part of κ is VASP's, with Born charges from a finite field at one k-point. The spectrum is VASP's, of independent electrons on a 3×3×3 mesh, with the empty bands raised by HSE06's shift. Tauc's line is fitted where α is 30,000 to 200,000 per cm, and no gap is given where it ends well below the cells' lowest transitions. The index is at 633 nm, from our DFT code's ε∞, with that spectrum's dispersion.", "check_against_measurements": {"summary": "Against measurements on dense films and bulk glasses of oxides and oxynitrides, this method's mean error, and its root-mean-square error in a change, were: density 1% low and 5% (45 cases); Young's modulus 18% low and 21% (29 cases); index 1% high and 3% (34 cases); dielectric constant κ 3% low and 37% (76 cases); Tauc gap 13% low and 23% (31 cases, and 1 with no value). Over amorphous materials of all sorts, they were 1% high and 2% for 50 bond lengths, and 1% high and 13% for 53 coordination numbers. No formation energy or thermal conductivity was compared. Those cases had ε∞ from VASP's finite field at one k-point, so the index and κ with our DFT code's ε∞ haven't been compared with measurements.", "properties": {"density": {"bar": "met", "least_change_taken_as_resolved": "12%"}, "Young's modulus": {"bar": "missed, with an error in a change of 21% (23% among films), against a bar of 11% and 64% for predicting no change", "least_change_taken_as_resolved": "26%"}, "refractive index": {"bar": "missed, with an error in a change of 4.1% among films, against a bar of 3.5% and 19% for predicting no change", "least_change_taken_as_resolved": "7%"}, "dielectric constant κ": {"bar": "missed, with an error in a change of 37% (45% among films), against a bar of 15% and 90% for predicting no change", "least_change_taken_as_resolved": "57%"}, "mean bond length": {"bar": "missed, with an error in a change of 2.7% among films, against a bar of 2% and 22% for predicting no change", "least_change_taken_as_resolved": "4%"}, "mean coordination number": {"bar": "missed, with an error in a change of 13% (15% among films), against a bar of 10% and 69% for predicting no change", "least_change_taken_as_resolved": "17%"}}}, "atoms_in_the_cell": {"Al": 5, "In": 11, "O": 62, "Sn": 19}, "density_g_per_cm3": 6.388, "youngs_modulus_gpa": 131.762, "mean_coordination": 5.686, "mean_bond_length_angstrom": 2.076, "formation_energy_ev_per_atom": -1.943, "static_dielectric_constant": 15.183, "refractive_index": 2.107, "bulk_modulus_gpa": 127.171, "shear_modulus_gpa": 49.635, "electronic_dielectric_constant": 4.229, "hse06_gap_between_levels_at_gamma_ev": 2.498, "failures": [], "structure_from_the_learned_potential": {"cubic_cell_side_angstrom": 10.658, "positions_angstrom": {"Al": [[4.758, 7.845, 8.273], [7.174, 3.455, 6.986], [9.525, 4.858, 5.773], [2.138, 5.352, 1.476], [3.299, 4.555, 4.097]], "In": [[0.922, 7.114, 4.349], [2.813, 1.885, 6.029], [3.93, 8.511, 1.231], [9.544, 5.002, 8.882], [7.074, 10.549, 1.907], [0.135, 3.081, 0.34], [5.841, 0.032, 6.614], [7.148, 6.758, 6.721], [7.909, 1.464, 4.509], [7.327, 8.104, 9.855], [2.495, 3.302, 9.19]], "O": [[4.528, 1.114, 5.175], [10.293, 8.67, 3.858], [5.193, 9.801, 2.389], [8.437, 5.63, 2.5], [2.468, 9.646, 2.674], [5.25, 8.778, 9.967], [4.66, 4.523, 5.16], [4.544, 6.226, 9.068], [3.186, 10.208, 0.062], [4.411, 3.786, 10.483], [0.79, 4.069, 2.077], [0.966, 6.646, 2.197], [8.98, 2.142, 0.803], [0.288, 10.344, 0.912], [9.705, 0.65, 5.764], [2.781, 6.236, 4.51], [6.137, 4.423, 2.297], [9.217, 8.022, 0.357], [5.694, 1.278, 0.365], [4.865, 6.707, 6.674], [8.787, 7.871, 5.977], [2.15, 3.388, 4.737], [6.482, 6.553, 0.473], [0.614, 9.438, 8.495], [0.777, 1.426, 3.082], [4.084, 9.057, 5.24], [8.812, 10.632, 3.303], [3.01, 8.146, 8.272], [2.906, 6.877, 0.563], [6.899, 1.986, 6.158], [6.329, 0.816, 8.555], [3.427, 4.427, 2.365], [2.401, 5.168, 7.834], [6.871, 10.162, 4.914], [7.876, 10.31, 0.008], [9.972, 5.887, 7.09], [9.454, 0.877, 9.015], [3.584, 1.514, 2.43], [7.11, 3.551, 10.593], [1.472, 1.159, 7.492], [1.087, 8.2, 6.22], [8.821, 8.802, 8.583], [3.71, 2.886, 7.582], [0.301, 6.823, 9.226], [8.428, 3.066, 8.195], [1.743, 4.828, 10.476], [10.51, 5.337, 4.428], [7.566, 8.336, 2.469], [7.57, 6.141, 8.776], [3.945, 10.583, 7.768], [5.927, 4.227, 7.937], [0.285, 3.303, 8.819], [4.679, 7.086, 2.73], [6.712, 1.928, 2.618], [6.227, 8.584, 7.592], [9.502, 4.847, 0.277], [1.901, 2.043, 0.095], [8.998, 3.074, 3.571], [1.962, 10.643, 5.221], [6.604, 7.063, 4.577], [7.79, 4.789, 6.002], [10.272, 3.245, 5.926]], "Sn": [[0.145, 10.572, 4.203], [2.134, 9.739, 7.209], [7.956, 3.569, 1.892], [5.967, 5.034, 9.852], [2.284, 6.514, 9.337], [0.333, 3.35, 3.86], [4.547, 7.234, 4.742], [7.704, 1.669, 9.818], [4.205, 4.807, 7.076], [10.255, 7.861, 7.544], [1.999, 0.55, 1.394], [9.858, 6.493, 1.353], [4.852, 2.882, 1.598], [6.59, 6.506, 2.486], [8.187, 8.794, 4.306], [3.932, 10.503, 3.799], [10.225, 1.874, 7.44], [9.905, 9.796, 10.033], [4.776, 0.1, 9.652]]}}, "structure_relaxed_by_dft": {"cubic_cell_side_angstrom": 10.649, "positions_angstrom": {"Al": [[4.756, 7.846, 8.251], [7.174, 3.452, 6.981], [9.519, 4.853, 5.758], [2.15, 5.346, 1.466], [3.307, 4.544, 4.106]], "In": [[0.943, 7.108, 4.344], [2.821, 1.884, 6.026], [3.935, 8.5, 1.227], [9.54, 5.001, 8.882], [7.058, 10.546, 1.907], [0.126, 3.055, 0.345], [5.845, 0.024, 6.609], [7.148, 6.76, 6.719], [7.894, 1.464, 4.497], [7.324, 8.098, 9.886], [2.491, 3.297, 9.181]], "O": [[4.544, 1.117, 5.174], [10.28, 8.641, 3.837], [5.182, 9.792, 2.394], [8.433, 5.629, 2.515], [2.452, 9.631, 2.681], [5.251, 8.775, 9.942], [4.678, 4.456, 5.153], [4.546, 6.229, 9.049], [3.184, 10.198, 0.071], [4.405, 3.791, 10.48], [0.799, 4.059, 2.066], [0.987, 6.636, 2.197], [8.957, 2.124, 0.812], [0.277, 10.36, 0.9], [9.71, 0.633, 5.761], [2.799, 6.218, 4.539], [6.126, 4.422, 2.31], [9.226, 8.017, 0.372], [5.666, 1.282, 0.374], [4.867, 6.682, 6.658], [8.77, 7.906, 5.978], [2.15, 3.38, 4.732], [6.459, 6.549, 0.488], [0.605, 9.436, 8.48], [0.775, 1.422, 3.071], [4.054, 9.053, 5.239], [8.813, 10.622, 3.292], [3.007, 8.142, 8.243], [2.915, 6.869, 0.556], [6.919, 1.965, 6.173], [6.328, 0.816, 8.551], [3.427, 4.427, 2.373], [2.408, 5.16, 7.813], [6.844, 10.147, 4.88], [7.86, 10.299, 0.008], [9.938, 5.892, 7.077], [9.437, 0.874, 9.002], [3.57, 1.516, 2.445], [7.106, 3.551, 10.584], [1.472, 1.161, 7.492], [1.082, 8.206, 6.2], [8.795, 8.786, 8.577], [3.721, 2.87, 7.586], [0.307, 6.821, 9.203], [8.421, 3.077, 8.199], [1.741, 4.829, 10.46], [10.509, 5.333, 4.418], [7.54, 8.326, 2.454], [7.554, 6.149, 8.777], [3.934, 10.58, 7.76], [5.929, 4.218, 7.935], [0.288, 3.297, 8.816], [4.665, 7.08, 2.735], [6.692, 1.936, 2.627], [6.194, 8.602, 7.535], [9.488, 4.841, 0.292], [1.918, 2.045, 0.105], [8.992, 3.071, 3.565], [1.959, 10.642, 5.206], [6.605, 7.052, 4.571], [7.783, 4.783, 5.991], [10.259, 3.238, 5.917]], "Sn": [[0.145, 10.548, 4.186], [2.127, 9.736, 7.197], [7.946, 3.57, 1.894], [5.96, 5.033, 9.848], [2.289, 6.509, 9.319], [0.337, 3.343, 3.847], [4.551, 7.245, 4.741], [7.695, 1.673, 9.803], [4.213, 4.785, 7.061], [10.237, 7.863, 7.526], [1.994, 0.548, 1.397], [9.86, 6.485, 1.37], [4.835, 2.881, 1.606], [6.577, 6.49, 2.495], [8.177, 8.786, 4.285], [3.923, 10.503, 3.798], [10.218, 1.87, 7.433], [9.889, 9.786, 10.019], [4.764, 0.11, 9.638]]}}, "run_times": ["r²SCAN response to a field in our DFT code, 4 runs (97 to 102 atoms): 28 to 32 s each on one H100."]}